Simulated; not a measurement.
{"formula": "YCoRu2C", "space_group": "P4/mmm", "property": "optical response and colour of a metal", "method": {"name": "r²SCAN", "program": "dft", "known_error": "In our tests on 21 metals, its reflectance near 633 nm missed the measured one by 4 percentage points in the median, but by 19 to 28 in copper, TiN and AuAl₂, and in an earlier test by 38 in VN."}, "notes": ["The spectrum is that of independent particles, without local fields or spin–orbit coupling. The free electrons' damping isn't calculated, but taken as 0.1 eV. The transitions between bands are smeared by 0.1 eV, and their lifetimes, which would smooth peaks and dips, are left out.", "A reflectance is a flat surface's at normal incidence, and the colour is that of its mirror reflection in daylight. They and ε are means over polarisations. The film is free-standing and has that mean ε, and the sunlight is AM1.5G. The sphere is far smaller than the wavelength, and a value for a range is a mean over photon energy.", "These are the figures of the magnetic order that is given, and can change much with that order. The plasma energy and colour can be far off if the moments are false.", "The lowest plasmon is taken as the first energy at which ε₁ rises through zero with an ε₂ under 2, or under 5 if that zero is sharp. The strongest peak of energy loss can lie far higher. Over 8 eV ε₁ often grazes zero, so the plasmon can be many eV wide, and another zero could have counted. Its energy hasn't been tested against measurement.", "The remaining notes are on the crystal's structure and ground state.", "r²SCAN puts the magnetic metals Cr, Fe and Co too low in energy beside many of their compounds, so one that has been made can seem unstable, most of all where that element is among its competing phases.", "r²SCAN can give a metal moments that are too large, or that the real one lacks, and can choose the wrong order."], "values": {"unscreened_plasma_energy_of_free_electrons_eV": 3.36, "least_unscreened_plasma_energy_over_polarisations_eV": 3.29, "polarisation_of_plasmon_and_onset": "none, as they are those of the mean ε", "lowest_plasmon_eV": 12.76, "interband_onset_eV": null, "reflectance_percent": {"450 nm": 49, "550 nm": 50, "633 nm": 50, "650 nm": 50}, "permittivity_at_633_nm": {"ε1": 9.1, "ε2": 22}, "interband_ε2": {"0.5 eV": 34, "0.75 eV": 26, "1 eV": 26, "1.25 eV": 19, "1.5 eV": 21, "2 eV": 21, "3 eV": 18, "5 eV": 12}, "colour_CIELAB": {"L*": 76, "a*": 0, "b*": 1, "C*": 1}, "sunlight_absorbed_by_an_opaque_piece_percent": 48, "daylight_through_a_10_nm_film_percent": 21, "width_of_hyperbolic_range_eV": 0.0, "absorption_of_a_small_sphere_in_water_um2_per_um3": {"400 to 700 nm": 11, "700 to 1350 nm": 4.8}, "mean_interband_ε2_from_800_to_2500_nm": 24}, "structure": {"cell": {"a": 4.161, "c": 3.918}, "sites": [["Y", "1a", 0, 0, 0], ["Co", "1c", 0.5, 0.5, 0], ["Ru", "2e", 0, 0.5, 0.5], ["C", "1d", 0.5, 0.5, 0.5]], "relaxed_in": "r²SCAN", "starting_structure": "a calculated one from the Alexandria database"}, "ground_state": {"method": "r²SCAN", "program": "dft", "energy_above_hull_meV_per_atom": 74, "magnetic_order": "antiferromagnetic"}, "notes_on_the_results": {"notes": ["The free electrons' plasma energy is 3.36 eV (3.3 across c and 3.5 along c). The mean ε₁ first rises through zero at 0.70 eV, but with an ε₂ of 29 that is too damped to count as a plasmon. The lowest zero that is sharp, or has little loss, is the plasmon at 12.76 eV. By axis, the lowest plasmons are: none under 8 eV (a zero at 0.78 eV is too damped) across c and 7.44 eV (a zero at 0.56 eV is too damped) along c.", "The mean ε₂ of the transitions between bands is already over 1 at 0.3 eV, the lowest energy that is looked at, so no onset is given. A clear window, in which it stays under 1 just above the plasmon, is looked for only where the plasmon lies under 5 eV.", "At 633 nm, depending on the polarisation, it reflects 49% across c and 53% along c, a contrast of 4 points.", "The absorption of a small sphere of it in water has no strong, clear peak between 0.5 and 5 eV, but rises to 44 μm² per μm³ by 5 eV. The sphere's plasmon needs ε₁ near −3.5 and a small ε₂.", "From 4.37 eV to 4.80 eV, ε₁ is negative for one polarisation and positive for another, and that is the widest of several such stretches. But to count as hyperbolic it has to be larger in size than ε₂ in both, and no such range is 0.05 eV wide. Within that stretch it comes nearest at 4.61 eV, where ε is −2.8 + 15i across c and 2.5 + 13i along c."]}, "run_times": {"this_property": ["r²SCAN single point with independent-particle optics (10 atoms, 648 k-points, 324-point k-mesh for the optics, 149 bands, k·p interpolation between the k-points, spin-polarised): 5.0 min on 4 vCPUs (Intel Xeon)."]}}